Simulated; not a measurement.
{"formula": "Ag7In2Ga2", "space_group": "C2/m", "property": "Bader charges", "method": {"name": "r²SCAN, with Bader's analysis of the density", "program": "our DFT code", "known_error": "In our tests on over 100 crystals, our DFT code's and VASP's mean charges of an element differed by 0.01 e in the median, and by about 0.3 e at most, in perchlorates, where our DFT code's match a calculation with all the electrons."}, "notes": ["A Bader charge is not an oxidation state: in a salt it's usually smaller, and in an alloy it also counts how the atoms share the space.", "Our own script averages the atoms' charges, and gives any maximum of the density on a bond between two like atoms of a non-metal or metalloid to those atoms.", "Electrons between the atoms, as in an electride, count as an atom's unless the density has a maximum there."], "values": {"mean_charges_e": {"Ag": -0.13, "In": 0.3, "Ga": 0.13}, "mean_basin_volumes_Å3": {"Ag": 18.3, "In": 21.0, "Ga": 18.1}}, "structure": {"cell": {"a": 5.627, "b": 9.706, "c": 7.593, "beta": 94.95}, "sites": [["Ag", "2a", 0, 0, 0], ["Ag", "4i", 0.4722, 0, 0.1826], ["Ag", "8j", 0.1983, 0.2459, 0.1762], ["In", "4h", 0, 0.3298, 0.5], ["Ga", "4i", 0.05, 0, 0.6647]], "relaxed_in": "r²SCAN", "starting_structure": "a calculated one from the Alexandria database"}, "ground_state": {"method": "r²SCAN", "program": "our DFT code", "energy_above_hull_meV_per_atom": 65, "magnetic_order": "none"}, "run_times": {"this_property": ["Our DFT code, r²SCAN single point with Bader charges (11 atoms, 432 k-points): 30 s on 16 vCPUs (Intel Xeon)."]}}